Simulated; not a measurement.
{"formula": "FeNi2Au", "space_group": "I4/mmm", "property": "plasma frequency and Fermi velocity", "method": {"name": "r²SCAN", "program": "The DFT code and BoltzTraP2 26.3.1", "known_error": "In our tests on 28 metals, its plasma frequencies missed the measured ones by 13% in the median and were mostly too high, most of all in the magnets Fe and FeSn, at 1.7 and 2.6 times the measured."}, "notes": ["BoltzTraP2 interpolated the bands from 330 irreducible k-points. The sums over the Fermi surface are at 300 K, without spin–orbit coupling. The plasma frequency is Drude's, unscreened. All electrons are taken to have one mean free path λ, which isn't calculated. Correlations that make electrons heavier are left out.", "These are the figures of the magnetic order that is given, and can change much with that order.", "The remaining notes are on the crystal's structure and ground state.", "r²SCAN puts the magnetic metals Cr, Fe and Co too low in energy beside many of their compounds, so one that has been made can seem unstable, most of all where that element is among its competing phases.", "r²SCAN can give a metal moments that are too large, or that the real one lacks, and can choose the wrong order."], "structure": {"cell": {"a": 3.766, "c": 7.136}, "sites": [["Fe", "2a", 0, 0, 0], ["Ni", "4d", 0, 0.5, 0.25], ["Au", "2b", 0, 0, 0.5]], "relaxed_in": "r²SCAN", "starting_structure": "a calculated one from the Alexandria database"}, "values": {"plasma_frequency_eV": 6.16, "rms_fermi_velocity_1e5_m_per_s": 6.03, "resistivity_times_mean_free_path_1e-16_ohm_m2": 9.41, "lowest_plasma_frequency_eV": 5.8, "highest_plasma_frequency_eV": 6.81, "resistivity_times_mean_free_path_along_best_axis_1e-16_ohm_m2": 7.36, "resistivity_times_mean_free_path_along_worst_axis_1e-16_ohm_m2": 10.9, "spin_polarisation_of_current_percent": 53}, "ground_state": {"method": "r²SCAN", "program": "dft", "energy_above_hull_meV_per_atom": 94, "magnetic_order": "ferromagnetic"}, "notes_on_the_results": {"notes": ["The plasma frequency is 5.80 eV in the ab plane and 6.81 along c, with a root mean square of 6.16.", "The resistivity times λ is 10.9 × 10⁻¹⁶ Ω m² in the ab plane and 7.36 along c, with a harmonic mean of 9.41.", "The mean plasma frequency is 5.38 eV for the majority spin and 3.00 eV for the minority spin, which add in squares. In these sums the two spins have 0.14 and 0.36 states per eV and atom, with root-mean-square velocities of 9.97 and 3.46 × 10⁵ m/s. With one relaxation time, the current's spin polarisation is 53%, in favour of the majority spin."]}, "run_times": {"this_property": ["r²SCAN single point with band energies, 3 runs (4 atoms, 4,500 k-points, spin-polarised): from 16 s (bands at 320 k-points) to 23 s (bands at 330 k-points) on 16 vCPUs (Intel Xeon), summing to 58 s.", "BoltzTraP2, band interpolation and Boltzmann transport, 2 runs (4 atoms, 8 bands): 14 s (163 irreducible k-points) and 18 s (330 irreducible k-points) on 4 vCPUs (Intel Xeon).", "Together these used 18 vCPU-minutes."]}}